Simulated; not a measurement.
{"formula": "Ta2Au", "space_group": "P4_2/mnm", "property": "plasma frequency and Fermi velocity", "method": {"name": "r²SCAN", "program": "The DFT code and BoltzTraP2 26.3.1", "known_error": "In our tests on 28 metals, its plasma frequencies missed the measured ones by 13% in the median and were mostly too high, most of all in the magnets Fe and FeSn, at 1.7 and 2.6 times the measured."}, "notes": ["BoltzTraP2 interpolated the bands from 700 irreducible k-points. The sums over the Fermi surface are at 300 K, without spin–orbit coupling. The plasma frequency is Drude's, unscreened. All electrons are taken to have one mean free path λ, which isn't calculated. Correlations that make electrons heavier are left out.", "The remaining notes are on the crystal's structure and ground state.", "A real form can lie above another if it is made at high pressure or temperature. DFT can also misrank two forms, as r²SCAN puts rutile above anatase, and hcp Co above bcc."], "values": {"plasma_frequency_eV": 2.57, "rms_fermi_velocity_1e5_m_per_s": 2.35, "resistivity_times_mean_free_path_1e-16_ohm_m2": 20.5, "lowest_plasma_frequency_eV": 1.83, "highest_plasma_frequency_eV": 3.61, "resistivity_times_mean_free_path_along_best_axis_1e-16_ohm_m2": 11.9, "resistivity_times_mean_free_path_along_worst_axis_1e-16_ohm_m2": 32.1}, "structure": {"cell": {"a": 10.057, "c": 5.2}, "sites": [["Ta", "4f", 0.3957, 0.3957, 0], ["Ta", "8i", 0.1288, 0.4647, 0], ["Ta", "8j", 0.1828, 0.1828, 0.2499], ["Au", "2a", 0, 0, 0], ["Au", "8i", 0.0639, 0.7326, 0]], "relaxed_in": "r²SCAN", "starting_structure": "a calculated one from the Materials Project"}, "ground_state": {"method": "r²SCAN", "program": "dft", "energy_above_hull_meV_per_atom": 71, "magnetic_order": "none"}, "notes_on_the_results": {"notes": ["The plasma frequency is 1.83 eV in the ab plane and 3.61 along c, with a root mean square of 2.57.", "The resistivity times λ is 32.1 × 10⁻¹⁶ Ω m² in the ab plane and 11.9 along c, with a harmonic mean of 20.5.", "The remaining notes are on the crystal's structure and ground state.", "Another structure of this formula, one from OQMD in space group Fmmm, lies 38 meV per atom below the crystal."]}, "run_times": {"this_property": ["r²SCAN single point with band energies, 10 runs (30 atoms, 80 k-points): from 25 s (bands at 27 k-points) to 1.7 min (bands at 320 k-points) on 16 vCPUs (AMD EPYC), summing to 11 min.", "BoltzTraP2, band interpolation and Boltzmann transport, 5 runs (30 atoms): from 3 s (18 bands, 27 irreducible k-points) to 9 s (20 bands, 700 irreducible k-points) on 4 vCPUs (AMD EPYC), summing to 23 s.", "Together these used 3.0 vCPU-hours."]}}